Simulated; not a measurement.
{"formula": "Ti2AlC", "space_group": "P6_3/mmc", "property": "relaxed structure and ground state", "method": {"name": "r²SCAN", "program": "dft", "in_general": "The crystal is relaxed with density functional theory in a plane-wave PAW code, using r²SCAN, a meta-GGA functional, with spin. DFT starts from a learned potential's guess (PET-MAD or PET-OMat) where that lies near the starting structure, and from the starting structure too where the guess goes far. A few collinear magnetic orders are tried wherever a moment survives, and the relaxation keeps the starting symmetry unless such an order lowers it. All this is at 0 K, for perfectly ordered crystals, without zero-point energy, spin–orbit coupling, a Hubbard U or long-range dispersion forces."}, "structure": {"cell": {"a": 3.055, "c": 13.717}, "sites": [["Ti", "4f", "1/3", "2/3", 0.5834], ["Al", "2c", "1/3", "2/3", 0.25], ["C", "2a", 0, 0, 0]], "relaxed_in": "r²SCAN", "starting_structure": "a calculated one from the Materials Project", "before_relaxation": {"space_group": "P6_3/mmc", "cell": {"a": 3.057, "c": 13.686}, "sites": [["Ti", "4f", "1/3", "2/3", 0.584], ["Al", "2c", "1/3", "2/3", 0.25], ["C", "2a", 0, 0, 0]]}}, "values": {"volume_Å3_per_atom": 13.86, "density_g_per_cm3": 4.04, "formation_energy_eV_per_atom": -0.792, "cohesive_energy_eV_per_atom": 5.94, "band_gap_eV": 0.0, "magnetic_order": "none"}, "notes_on_the_results": {"notes": ["Relaxed Ti₂AlC: space group P6_3/mmc, 8 atoms in the primitive cell, 13.86 Å³ per atom, 4.04 g/cm³", "Neighbours: Ti has 3 C at 2.10 Å, 3 Al at 2.89 Å and 9 Ti (3 at 2.89 and 6 at 3.06 Å). Al has 6 Ti at 2.89 Å and 6 Al at 3.06 Å [anticuboctahedron]. C has 6 Ti at 2.10 Å [CTi₆ octahedron, angles 87 to 93°].", "Formation energy: −0.792 eV per atom, from ω-Ti (space group P6/mmm, lower in r²SCAN than its usual form), fcc Al (space group Fm-3m) and graphite (space group P6_3/mmc).", "Magnetism: no moments. No lower state came from starting with parallel spins.", "Band gap (r²SCAN): none, so it is a metal. The density of states at the Fermi level, averaged over about 0.1 eV, is 0.31 per eV per atom."]}, "run_times": {"this_calculation": ["r²SCAN single point, 5 runs (8 atoms): from 7 s (432 k-points, light settings) to 35 s (432 k-points, spin-polarised, light settings) on 4 vCPUs, summing to 76 s.", "r²SCAN relaxation (8 atoms, 432 k-points, 5 steps): 37 s on 4 vCPUs (Intel Xeon).", "r²SCAN single point with band energies (8 atoms, 507 k-points, bands at 164 k-points): 8 s on 4 vCPUs (AMD EPYC).", "Together these used 8.1 vCPU-minutes."]}}